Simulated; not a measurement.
{"formula": "ScGaAl2O6", "space_group": "C2/c", "property": "Bader charges", "method": {"name": "r²SCAN, with Bader's analysis of the density", "program": "our DFT code", "known_error": "In our tests on over 100 crystals, our DFT code's and VASP's mean charges of an element differed by 0.01 e in the median, and by about 0.3 e at most, in perchlorates, where our DFT code's match a calculation with all the electrons."}, "notes": ["Sites are numbered by element in the order of the structure's list, and are given only where an element's atoms differ by 0.05 e or more.", "A Bader charge is not an oxidation state: in a salt it's usually smaller, and in an alloy it also counts how the atoms share the space.", "Our own script averages the atoms' charges, and gives any maximum of the density on a bond between two like atoms of a non-metal or metalloid to those atoms.", "The remaining notes are on the crystal's structure and ground state.", "The gap in r²SCAN is typically 20 to 30% too narrow, by our tests."], "structure": {"cell": {"a": 9.406, "b": 8.906, "c": 5.142, "beta": 99.63}, "sites": [["Sc", "4e", 0, 0.0984, 0.25], ["Ga", "4e", 0, 0.7178, 0.25], ["Al", "8f", 0.19, 0.4106, 0.2968], ["O", "8f", 0.1105, 0.2637, 0.0979], ["O", "8f", 0.1184, 0.0947, 0.6336], ["O", "8f", 0.1367, 0.4226, 0.6148]], "relaxed_in": "r²SCAN", "starting_structure": "a calculated one from the Alexandria database"}, "values": {"mean_charges_e": {"Sc": 2.12, "Ga": 2.03, "Al": 2.56, "O": -1.55}, "charges_of_unlike_sites_e": {"O1": -1.49, "O2": -1.53, "O3": -1.62}, "mean_basin_volumes_Å3": {"Sc": 8.2, "Ga": 7.2, "Al": 3.6, "O": 13.9}}, "ground_state": {"method": "r²SCAN", "program": "our DFT code", "energy_above_hull_meV_per_atom": 64, "magnetic_order": "none"}, "run_times": {"this_property": ["Our DFT code, r²SCAN single point with Bader charges (20 atoms, 196 k-points): 10 s on 16 vCPUs (AMD EPYC)."]}}